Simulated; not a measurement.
{"formula": "NaV4O8", "space_group": "Cm", "property": "magnetic ground state among collinear orders", "method": {"name": "r²SCAN+U (U = 1 eV on V)", "program": "dft", "known_error": "On oxides and halides with a U in our tests, it told rightly whether a magnet has a net moment or is an antiferromagnet in 158 of 184, missed measured ordered moments by 0.3 μB on average, and gave an order to 10 of 11 that really have none. Its competing phases and elements may have used any of our builds. Put on one zero, their energies agreed within 0.13 meV per atom in nine of ten, but about one magnetic run in fifty ended in another state."}, "notes": ["The moments are spins alone, and a site's is that within a sphere whose radius is about 0.4 of its atom's shortest bond.", "A label such as V1 counts that element's sites, in the structure's order.", "In our tests on oxides, the gap in r²SCAN with a U missed measured ones by 0.5 eV on average, and was about as often too wide as too narrow."], "caution": "Some of these results are doubtful; see the notes after them.", "values": {"magnetic_order": "ferromagnetic", "kind_of_order_is_decided_in_this_method": true, "net_moment_μB_per_formula_unit": 5.0, "magnetisation_T": 0.4, "site_moments_μB": {"V1": 1.38, "V2": 0.85, "V3": 0.94, "V4": 0.87, "O1": -0.04, "O2": -0.04, "O4": -0.09, "O8": -0.04}, "list_of_orders": [{"order": "parallel spins", "energy_meV_per_magnetic_atom": 0}, {"order": "spins opposed in none of the V1–V4 pairs at 2.93 Å, all of the V2–V3 pairs at 2.96 Å, none of the V3–V4 pairs at 3.46 Å, none of the V1–V2 pairs at 3.46 Å and none of the V2–V4 pairs at 3.49 Å", "energy_meV_per_magnetic_atom": 4.2}, {"order": "spins opposed in all of the V1–V4 pairs at 2.93 Å, none of the V2–V3 pairs at 2.96 Å, none of the V3–V4 pairs at 3.46 Å, none of the V1–V2 pairs at 3.46 Å and none of the V2–V4 pairs at 3.49 Å", "energy_meV_per_magnetic_atom": 7.1}]}, "structure": {"cell": {"a": 13.757, "b": 3.017, "c": 9.592, "beta": 133.4}, "sites": [["Na", "2a", 0, 0, 0], ["V", "2a", 0.0811, 0, 0.7455], ["V", "2a", 0.2693, 0, 0.4279], ["V", "2a", 0.5841, 0, 0.4281], ["V", "2a", 0.773, 0, 0.1032], ["O", "2a", 0.2161, 0, 0.5591], ["O", "2a", 0.2645, 0, 0.2294], ["O", "2a", 0.2709, 0, 0.9701], ["O", "2a", 0.58, 0, 0.6135], ["O", "2a", 0.5864, 0, 0.8984], ["O", "2a", 0.6276, 0, 0.278], ["O", "2a", 0.8863, 0, 0.5631], ["O", "2a", 0.9597, 0, 0.2854]], "relaxed_in": "r²SCAN+U (U = 1 eV on V)", "starting_structure": "a calculated one from the Alexandria database"}, "ground_state": {"method": "r²SCAN+U", "program": "dft", "energy_above_hull_meV_per_atom": 47}, "notes_on_the_results": {"notes": ["By their coarse meshes of k-points, the list's energies can be several meV off.", "Learned potentials relaxed some other structures of this formula and put them higher, and DFT didn't calculate them, so one may still be lower.", "This is the lowest state found from 38 collinear starts. The list's distances and energies, per V, are from rougher runs with fewer k-points, on the structure relaxed from parallel spins. With the full k-points, and relaxed only where that promised a gain, the best other state lies 4.2 meV per V higher. The list leaves out further states, from +10.1 up.", "The electrons with a U may settle in several states, and this is the lowest that a search found in this cell."]}}